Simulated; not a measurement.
{"material": "amorphous SiO₂/largely crystalline HfO₂ with an oxide layer of 75% Lu and 25% W", "family": "dipole layers between amorphous silica and largely crystalline hafnia", "design": {"dopant": "W", "codopant": "Lu", "share": 75}, "added_cations_1e14_per_cm2": {"Lu": 5.44, "W": 1.81}, "method": "Learned potentials made this structure. NEP89 quenched the two films, and PET-MAD relaxed them, and then, with every mass set to 25 u, melted the middle of the stack at 5000 K, held it at 3200 K for 4.5 ps, cooled it to 1400 K in 9 ps and then to 100 K, and relaxed it. r²SCAN at 500 eV (PAW, Γ point, dipole correction) then relaxed it for up to 12 steps, towards 0.12 eV/Å. Atoms tagged 0 stayed where the potentials put them, and those tagged 2 moved as one body. The undoped stacks' and crystalline oxides' values were calculated beforehand in the DFT code, with the same PAW files. A threshold shift is the vacuum step of a blank, which is the same stack with a layer of HfO₂, less this stack's.", "check_against_measurements": "This method missed its check: for six elements, differences between mean shifts were 0.32 V off, where 0.25 was allowed and predicting no change gives 0.44. That supports a large change's direction, and not its size. The other quantities are unchecked. No measured shift was compared for Lu. No measured shift was compared for W.", "limits": "There is no silicon channel, gate metal or fixed charge, and the layer was put at the interface by hand. The potentials have no explicit long-range electrostatics. PET-MAD's energies favour large dipoles more than r²SCAN's do, so it probably exaggerates differences between layers. The slab's free faces can set its gap. The melt's height is fixed by an assumed volume for each oxide, which the added thickness mostly repeats.", "note": "This is one small glass. Its step scatters from glass to glass by 0.6 to 1.2 V, depending on the layer, so only the mean of many is a prediction. A state's shares are as the DFT code divides it among the atoms, and another division would give other shares.", "zero_of_the_shifts": "The blank only adds HfO₂ to HfO₂, which should shift nothing, yet its vacuum step lies 0.26 ± 0.05 V from that of the stack with no layer, for an unknown cause. So the zero of these shifts is unsure by about that much, and those from the blank were mostly more negative than the measured ones. This layer's mean shift is negative from the blank and positive from the stack with no layer, so the calculation doesn't show which way it moves a threshold.", "threshold_shift_of_all_cells_V": {"mean": -0.104, "standard_error": 0.07, "cells": 127, "mean_from_the_stack_with_no_layer": 0.164}, "r2SCAN": {"vacuum_step_hafnia_less_silica_eV": -2.026, "slab_gap_eV": 3.469, "highest_filled_state_shares": {"O": 0.88, "Si": 0.03, "Hf": 0.0, "Lu": 0.09, "W": 0.0}, "lowest_empty_state_shares": {"O": 0.41, "Si": 0.0, "Hf": 0.04, "Lu": 0.03, "W": 0.52}, "threshold_shift_V": 0.164, "largest_force_left_eV_per_angstrom": 0.064, "dopants": {"Lu": {"effective_coordination_number": 5.0, "oxygen_bond_angstrom": 2.176, "share_of_its_oxygens_on_Si": 0.54, "share_of_its_oxygens_on_Hf": 0.25}, "W": {"effective_coordination_number": 3.98, "oxygen_bond_angstrom": 1.773, "share_of_its_oxygens_on_Si": 0.0, "share_of_its_oxygens_on_Hf": 0.38}}, "Si_O_Si_bridges": 42, "oxygens_on_one_Si": 12, "O_O_bonds": 0}, "structure_from_the_learned_potentials": {"cell_angstrom": [10.5, 10.5, 29.0], "elements": "O O O O Si O Si O O O O O Si O O Si Si Si O Si Si O O O Si O Si O O Si O O O Si O O O O O Si Si O O Si O O O O O Si Si O O O O O O Si Si O Si O O O Si Si O O Si O O Si O Hf Hf O O O O O O O O O O O O Hf O O Hf Hf O O O Hf Hf O O Hf O Hf Hf O Hf Hf Hf Hf O O Hf O Hf O O O O O O O O O O Hf O O O O Hf Hf Hf Hf O O O O Hf O Hf O O Hf O O O O O Lu O O Lu Lu O Lu O O W O Lu O O O W O Lu O O", "tags": "01001111001000010100011011110001001000001110110010001011111100011010110121211222221112211222122211121112112111222212111121112122211212222221211111111111111111111111111", "positions_angstrom": [[7.958, 3.794, 7.393], [6.118, 8.644, 9.845], [5.118, 6.359, 5.093], [9.864, 5.05, 5.842], [2.952, 9.574, 9.338], [1.009, 2.748, 9.646], [3.748, 4.645, 10.53], [5.341, 10.082, 12.048], [9.252, 0.925, 7.545], [0.346, 1.408, 5.412], [5.015, 5.642, 10.142], [6.62, 9.999, 7.407], [1.799, 3.466, 8.356], [5.679, 4.941, 7.182], [5.818, 0.955, 5.234], [8.954, 7.748, 11.867], [1.825, 1.175, 6.089], [7.01, 9.161, 15.873], [1.164, 7.209, 6.3], [4.845, 2.131, 5.785], [5.746, 4.946, 5.549], [6.549, 3.85, 9.435], [9.095, 2.882, 10.985], [1.703, 10.051, 6.095], [1.006, 1.242, 10.247], [4.842, 7.632, 12.129], [5.954, 8.73, 11.475], [7.404, 5.471, 11.383], [5.318, 7.782, 7.423], [0.31, 5.913, 6.874], [3.46, 8.271, 5.748], [3.926, 3.406, 11.526], [8.858, 8.914, 8.574], [5.643, 9.071, 8.356], [3.054, 8.445, 10.468], [2.117, 8.838, 8.174], [7.311, 4.863, 5.085], [4.976, 3.59, 5.033], [1.847, 2.175, 7.377], [2.095, 8.552, 6.575], [8.797, 7.3, 8.937], [10.042, 9.002, 12.084], [7.893, 0.684, 9.803], [9.296, 1.217, 5.915], [9.542, 6.704, 12.969], [3.123, 4.077, 9.097], [4.357, 10.012, 8.674], [9.771, 6.56, 7.9], [7.396, 6.453, 8.968], [6.4, 3.652, 7.866], [5.002, 7.804, 5.823], [8.697, 2.614, 5.339], [9.409, 7.153, 10.431], [8.28, 0.032, 5.366], [10.405, 0.206, 9.687], [6.622, 2.176, 11.605], [2.831, 5.857, 11.255], [9.02, 0.019, 8.856], [8.029, 1.69, 11.119], [2.399, 7.909, 12.943], [6.719, 10.214, 5.77], [3.318, 1.574, 5.511], [5.481, 2.404, 7.295], [0.772, 1.081, 11.898], [10.084, 0.079, 12.513], [8.514, 4.124, 5.897], [2.409, 0.478, 9.945], [6.064, 8.851, 5.145], [6.617, 5.399, 10.012], [8.649, 0.712, 12.333], [1.253, 4.799, 7.607], [3.25, 7.376, 11.661], [6.297, 2.467, 22.143], [9.248, 9.466, 19.825], [7.762, 2.464, 23.536], [7.888, 8.003, 19.485], [2.289, 4.341, 20.1], [1.044, 5.967, 22.146], [1.045, 9.472, 22.143], [1.047, 2.47, 22.153], [9.02, 9.48, 21.945], [3.808, 7.721, 23.902], [7.818, 0.462, 19.835], [10.162, 9.949, 18.139], [2.649, 7.968, 18.958], [6.614, 4.213, 23.965], [3.772, 9.481, 21.947], [1.039, 1.001, 18.273], [3.2, 8.306, 15.87], [3.807, 4.219, 23.913], [5.184, 7.715, 22.437], [7.767, 5.964, 23.535], [10.245, 5.96, 18.283], [1.37, 7.72, 23.955], [9.023, 2.468, 21.954], [5.178, 0.717, 22.435], [5.999, 4.154, 18.349], [0.394, 8.39, 16.08], [7.344, 10.382, 17.032], [10.428, 0.72, 22.438], [4.975, 0.78, 20.301], [6.197, 7.462, 18.533], [3.8, 9.415, 19.836], [6.62, 7.715, 23.961], [3.448, 5.965, 19.631], [6.286, 0.772, 18.576], [7.767, 9.469, 23.532], [3.563, 2.479, 19.759], [2.563, 0.482, 19.515], [1.179, 0.828, 16.317], [2.517, 5.967, 23.532], [6.294, 9.466, 22.147], [2.515, 2.468, 23.54], [9.054, 4.219, 23.909], [10.156, 2.48, 18.339], [1.363, 0.717, 23.964], [0.167, 10.384, 14.024], [10.345, 0.77, 20.336], [2.309, 5.629, 17.871], [7.309, 2.717, 18.917], [9.054, 0.717, 23.91], [10.281, 7.775, 20.366], [4.868, 4.171, 20.15], [9.068, 6.194, 19.776], [6.611, 0.717, 23.961], [2.647, 3.387, 14.913], [3.805, 0.72, 23.909], [1.366, 4.221, 23.967], [10.432, 7.72, 22.433], [8.96, 2.296, 19.901], [1.912, 7.502, 16.983], [10.431, 4.217, 22.441], [5.301, 9.431, 18.51], [9.021, 5.97, 21.949], [9.059, 7.721, 23.902], [3.774, 5.965, 21.949], [2.516, 9.472, 23.53], [3.772, 2.472, 21.955], [5.179, 4.214, 22.44], [7.297, 5.586, 18.983], [6.296, 5.963, 22.15], [0.871, 4.284, 18.555], [4.874, 7.585, 20.297], [8.6, 1.766, 15.442], [2.217, 2.677, 18.259], [6.666, 3.83, 16.449], [8.378, 9.003, 15.037], [9.635, 10.287, 16.058], [7.939, 4.065, 13.917], [9.922, 4.223, 20.243], [9.042, 4.562, 12.195], [4.08, 9.111, 14.058], [5.774, 9.603, 15.01], [4.844, 1.685, 12.41], [1.525, 6.244, 15.081], [0.293, 3.916, 13.593], [7.282, 2.881, 15.035], [3.346, 0.544, 13.697], [1.71, 1.427, 14.366], [7.452, 8.311, 11.992], [6.721, 7.788, 16.716], [4.874, 5.913, 18.178], [1.243, 4.464, 14.985], [5.874, 2.108, 14.324], [0.502, 7.98, 14.007], [4.91, 2.323, 18.209], [0.377, 4.02, 16.434]]}, "structure_after_r2SCAN": {"cell_angstrom": [10.5, 10.5, 29.0], "elements": "O O O O Si O Si O O O O O Si O O Si Si Si O Si Si O O O Si O Si O O Si O O O Si O O O O O Si Si O O Si O O O O O Si Si O O O O O O Si Si O Si O O O Si Si O O Si O O Si O Hf Hf O O O O O O O O O O O O Hf O O Hf Hf O O O Hf Hf O O Hf O Hf Hf O Hf Hf Hf Hf O O Hf O Hf O O O O O O O O O O Hf O O O O Hf Hf Hf Hf O O O O Hf O Hf O O Hf O O O O O Lu O O Lu Lu O Lu O O W O Lu O O O W O Lu O O", "tags": "01001111001000010100011011110001001000001110110010001011111100011010110121211222221112211222122211121112112111222212111121112122211212222221211111111111111111111111111", "positions_angstrom": [[7.958, 3.794, 7.393], [6.144, 8.644, 9.831], [5.118, 6.359, 5.093], [9.864, 5.05, 5.842], [2.954, 9.578, 9.334], [1.006, 2.756, 9.629], [3.751, 4.681, 10.545], [5.391, 10.134, 11.998], [9.252, 0.925, 7.545], [0.346, 1.408, 5.412], [5.02, 5.66, 10.141], [6.62, 9.999, 7.407], [1.799, 3.466, 8.356], [5.679, 4.941, 7.182], [5.818, 0.955, 5.234], [9.001, 7.812, 11.864], [1.825, 1.175, 6.089], [7.297, 9.133, 15.759], [1.164, 7.209, 6.3], [4.845, 2.131, 5.785], [5.746, 4.946, 5.549], [6.549, 3.862, 9.431], [9.161, 2.919, 10.937], [1.703, 10.051, 6.095], [1.026, 1.251, 10.215], [4.883, 7.681, 12.128], [5.999, 8.769, 11.453], [7.412, 5.482, 11.381], [5.318, 7.782, 7.423], [0.31, 5.913, 6.874], [3.46, 8.271, 5.748], [3.941, 3.448, 11.549], [8.858, 8.914, 8.574], [5.643, 9.071, 8.356], [3.055, 8.466, 10.478], [2.117, 8.838, 8.174], [7.311, 4.863, 5.085], [4.976, 3.59, 5.033], [1.847, 2.175, 7.377], [2.095, 8.552, 6.575], [8.804, 7.303, 8.938], [10.085, 9.067, 12.073], [7.931, 0.697, 9.825], [9.296, 1.217, 5.915], [9.584, 6.772, 12.964], [3.105, 4.101, 9.126], [4.357, 10.012, 8.674], [9.771, 6.56, 7.9], [7.408, 6.458, 8.974], [6.4, 3.652, 7.866], [5.002, 7.804, 5.823], [8.697, 2.614, 5.339], [9.435, 7.169, 10.436], [8.28, 0.032, 5.366], [10.43, 0.201, 9.677], [6.694, 2.246, 11.595], [2.859, 5.901, 11.303], [9.034, 0.019, 8.858], [8.092, 1.739, 11.109], [2.458, 7.992, 12.984], [6.719, 10.214, 5.77], [3.318, 1.574, 5.511], [5.481, 2.404, 7.295], [0.834, 1.123, 11.869], [10.147, 0.142, 12.506], [8.514, 4.124, 5.897], [2.426, 0.496, 9.91], [6.064, 8.851, 5.145], [6.621, 5.405, 10.013], [8.717, 0.794, 12.349], [1.253, 4.799, 7.607], [3.276, 7.429, 11.693], [6.593, 2.536, 22.09], [9.55, 9.528, 19.774], [8.058, 2.534, 23.482], [8.206, 8.07, 19.393], [2.589, 4.402, 20.052], [1.34, 6.037, 22.093], [1.341, 9.541, 22.089], [1.343, 2.54, 22.099], [9.316, 9.55, 21.892], [4.104, 7.79, 23.848], [8.118, 0.517, 19.745], [10.425, 10.067, 18.098], [2.946, 8.018, 18.928], [6.91, 4.282, 23.912], [4.067, 9.551, 21.893], [1.344, 1.079, 18.189], [3.568, 8.309, 15.919], [4.103, 4.288, 23.859], [5.48, 7.785, 22.383], [8.063, 6.033, 23.481], [10.544, 6.026, 18.22], [1.666, 7.789, 23.902], [9.319, 2.537, 21.9], [5.474, 0.787, 22.382], [6.312, 4.218, 18.302], [0.726, 8.561, 16.09], [7.581, 10.396, 16.907], [10.724, 0.79, 22.384], [5.284, 0.841, 20.244], [6.498, 7.515, 18.474], [4.103, 9.468, 19.777], [6.916, 7.784, 23.908], [3.75, 6.025, 19.572], [6.588, 0.821, 18.499], [8.063, 9.538, 23.478], [3.875, 2.536, 19.696], [2.88, 0.532, 19.412], [1.37, 0.967, 16.236], [2.813, 6.037, 23.478], [6.59, 9.536, 22.093], [2.811, 2.538, 23.487], [9.35, 4.288, 23.856], [10.46, 2.546, 18.299], [1.659, 0.786, 23.911], [0.283, 10.471, 13.996], [10.644, 0.84, 20.296], [2.611, 5.683, 17.832], [7.617, 2.772, 18.848], [9.35, 0.786, 23.857], [10.584, 7.843, 20.316], [5.171, 4.225, 20.105], [9.371, 6.262, 19.712], [6.907, 0.787, 23.908], [2.821, 3.492, 14.732], [4.101, 0.79, 23.855], [1.662, 4.29, 23.913], [10.728, 7.789, 22.38], [9.261, 2.361, 19.843], [2.196, 7.552, 16.935], [10.727, 4.286, 22.388], [5.603, 9.483, 18.46], [9.317, 6.039, 21.896], [9.355, 7.79, 23.849], [4.07, 6.034, 21.896], [2.812, 9.541, 23.477], [4.068, 2.542, 21.901], [5.475, 4.283, 22.387], [7.596, 5.653, 18.946], [6.591, 6.032, 22.096], [1.174, 4.349, 18.499], [5.183, 7.651, 20.251], [8.796, 1.853, 15.408], [2.523, 2.745, 18.207], [6.914, 3.951, 16.383], [8.727, 8.968, 15.007], [9.839, 10.415, 16.048], [8.089, 4.093, 13.802], [10.226, 4.292, 20.194], [9.157, 4.664, 12.075], [4.253, 9.136, 14.047], [6.096, 9.51, 14.817], [4.938, 1.745, 12.425], [1.678, 6.348, 15.06], [0.393, 4.055, 13.538], [7.469, 2.952, 14.977], [3.508, 0.587, 13.766], [1.844, 1.514, 14.259], [7.498, 8.368, 11.975], [7.012, 7.798, 16.654], [5.178, 5.966, 18.131], [1.419, 4.564, 14.889], [6.051, 2.141, 14.33], [0.511, 8.07, 14.051], [5.215, 2.38, 18.153], [0.636, 4.073, 16.375]]}, "run_times": ["melt and quench of 2 cells with the learned potential PET-MAD, 64 runs (167 atoms): 3,317 to 6,830 s each on 4 vCPUs (AMD EPYC).", "r²SCAN relaxation, 128 runs (167 atoms): 148 to 882 s each on 16 vCPUs (AMD EPYC, Intel Xeon).", "HSE06 single point, 4 runs (167 atoms): 535 to 853 s each on 16 vCPUs (AMD EPYC, Intel Xeon)."]}